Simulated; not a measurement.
{"material": "amorphous C₃₉B₃₁H₃₀ at 1.558 g/cm³", "family": "covalent amorphous films", "design": {"base": "C", "second": "H", "second_percent": 30, "third": "B", "third_percent": 31, "fourth": null, "fourth_percent": 0, "packing": 64}, "nominal_atomic_percent": {"B": 31.0, "C": 39.0, "H": 30.0}, "method": "One cell of this glass, which learned potentials quenched from the melt and DFT then relaxed. One cell's values scatter about the glass's. Springs hindered gas molecules from forming while it was hot, and where there is Si they also hinder any O from bonding to C or H. The density is an input. So fast a quench leaves far more dangling bonds than a real film has, and the composition may really crystallise or unmix. VASP then calculated the cells in r²SCAN+rVV10 at one k-point, without spin. A cell counts as relaxed if no force is over 0.15 eV/Å. A learned potential proposes how the ions follow a strain or a field, and directions in which it slides are pinned. That can leave one cell's modulus a fifth too high. The moduli are Voigt's averages, an upper bound. Neighbours are counted within 0.4 Å of the sum of their covalent radii but not across four-membered rings, and their means are over the atoms other than hydrogen. The mean bond length averages each kind of bond's median, and leaves out bonds to hydrogen. The formation energy is from the elements' crystals and molecules, whose runs had their own cutoff and k-meshes, with no correction. The electrons' responses are plain r²SCAN's. The spectrum is of independent electrons on a finer mesh, with the empty bands raised by HSE06's shift. The index is at 633 nm, from ε∞ in a finite field, with that spectrum's dispersion. A defect's absorption can pull a cell's index below √ε∞.", "check_against_measurements": {"summary": "Against measurements on deposited films, at their measured densities, this method's mean error, and its root-mean-square error in a change, were: Young's modulus 15% high and 31% (9 cases, and 4 with no value); index 31% high and 76% (10 cases, and 7 with no value); dielectric constant κ 4% low and 23% (13 cases, and 1 with no value). Over amorphous materials of all sorts, they were 1% high and 2% for 50 bond lengths, and 1% high and 13% for 53 coordination numbers. The index did no better than predicting no change. No formation energy or thermal conductivity was compared.", "properties": {"Young's modulus": {"bar": "missed, with an error in a change of 31%, against a bar of 22% and 143% for predicting no change", "least_change_taken_as_resolved": "37%"}, "dielectric constant κ": {"bar": "missed, with an error in a change of 23%, against a bar of 15% and 40% for predicting no change", "least_change_taken_as_resolved": "27%"}, "mean bond length": {"bar": "missed, with an error in a change of 2.7% among films, against a bar of 2% and 22% for predicting no change", "least_change_taken_as_resolved": "4%"}, "mean coordination number": {"bar": "missed, with an error in a change of 13% (15% among films), against a bar of 10% and 69% for predicting no change", "least_change_taken_as_resolved": "17%"}}, "failed": {"refractive index": "an error in a change of 76%, against a bar of 3.5% and 18% for predicting no change"}}, "atoms_in_the_cell": {"B": 39, "C": 49, "H": 39}, "density_g_per_cm3": 1.558, "youngs_modulus_gpa": 88.44, "mean_coordination": 3.614, "mean_bond_length_angstrom": 1.595, "formation_energy_ev_per_atom": 0.2, "pressure_gpa": -2.167, "bulk_modulus_gpa": 61.408, "shear_modulus_gpa": 35.096, "failures": [], "structure_from_the_learned_potential": {"cubic_cell_side_angstrom": 10.38, "positions_angstrom": {"B": [[0.069, 5.175, 10.141], [0.254, 4.605, 2.4], [1.334, 1.797, 8.217], [1.541, 1.715, 5.524], [8.656, 10.145, 6.163], [9.115, 3.318, 10.17], [9.633, 4.743, 4.621], [6.062, 0.066, 7.3], [0.133, 0.461, 10.243], [0.501, 1.821, 4.166], [4.709, 6.63, 5.186], [9.164, 0.876, 3.789], [1.951, 3.825, 6.814], [0.622, 0.137, 3.926], [6.843, 8.774, 6.689], [4.078, 5.36, 7.529], [4.2, 5.499, 3.958], [4.674, 4.996, 10.046], [9.851, 9.227, 1.739], [2.35, 7.538, 6.411], [9.621, 8.472, 3.468], [9.917, 6.436, 1.527], [7.149, 9.599, 4.333], [8.276, 4.667, 2.279], [2.761, 8.742, 1.973], [3.315, 3.076, 8.816], [4.601, 7.752, 7.092], [0.57, 9.077, 5.144], [2.088, 1.148, 3.722], [2.376, 7.569, 3.707], [8.895, 8.07, 5.084], [2.924, 0.675, 10.124], [1.719, 6.649, 0.994], [5.099, 7.642, 3.623], [4.282, 10.141, 0.493], [5.608, 5.032, 2.28], [2.037, 9.88, 4.691], [0.035, 8.372, 7.444], [9.712, 3.088, 5.064]], "C": [[3.782, 6.891, 3.776], [8.076, 0.433, 4.844], [9.998, 2.792, 6.544], [1.679, 7.709, 2.252], [7.607, 10.053, 7.289], [5.17, 8.984, 2.79], [9.092, 2.904, 7.577], [3.68, 3.785, 10.157], [5.272, 9.789, 8.528], [3.776, 6.679, 6.591], [5.625, 9.885, 10.016], [1.583, 0.163, 0.344], [2.782, 1.57, 8.805], [5.599, 8.645, 7.585], [0.009, 7.793, 2.183], [9.858, 9.148, 6.173], [5.208, 5.756, 0.945], [9.779, 10.006, 3.046], [7.083, 8.272, 5.206], [8.884, 4.852, 10.18], [4.089, 9.32, 1.805], [5.204, 5.419, 8.619], [2.733, 0.775, 5.231], [6.98, 5.166, 3.015], [4.515, 4.252, 3.154], [10.361, 1.325, 8.934], [9.305, 2.587, 1.164], [2.159, 7.16, 9.964], [7.66, 3.272, 7.35], [8.556, 5.697, 1.078], [9.388, 9.85, 0.38], [4.038, 0.813, 5.736], [1.919, 8.286, 5.023], [8.335, 5.544, 5.028], [5.129, 0.732, 6.283], [9.494, 2.52, 8.892], [1.509, 6.833, 8.795], [9.046, 6.643, 5.8], [3.369, 3.918, 7.448], [6.259, 7.076, 4.602], [9.535, 2.5, 3.649], [0.583, 5.076, 3.865], [7.175, 5.93, 4.136], [6.242, 9.786, 3.063], [1.059, 2.498, 6.83], [0.751, 5.41, 1.133], [0.685, 5.582, 8.774], [9.436, 3.475, 2.411], [1.395, 7.66, 7.575]], "H": [[7.359, 3.069, 6.321], [3.645, 3.941, 2.577], [4.299, 6.327, 1.207], [7.712, 6.36, 0.933], [3.957, 3.08, 0.567], [7.013, 2.691, 8.009], [8.445, 5.298, 9.288], [8.464, 1.898, 1.328], [10.193, 1.917, 1.167], [5.842, 6.298, 8.641], [4.013, 3.327, 6.759], [0.842, 6.13, 3.929], [2.758, 1.485, 2.808], [9.313, 9.093, 9.97], [4.208, 9.958, 8.41], [8.414, 10.333, 0.454], [7.47, 4.324, 7.561], [6.319, 0.341, 2.503], [10.105, 6.388, 5.956], [7.418, 1.262, 5.108], [7.82, 4.914, 5.754], [10.334, 5.589, 7.972], [2.728, 4.203, 0.156], [3.38, 1.185, 7.96], [1.428, 4.501, 4.257], [4.927, 3.439, 3.742], [2.81, 8.027, 9.899], [8.626, 6.723, 6.809], [5.921, 6.524, 0.658], [1.379, 4.756, 8.522], [9.651, 8.261, 8.363], [1.628, 10.233, 1.393], [6.2, 9.027, 10.37], [1.63, 9.568, 10.156], [5.856, 4.538, 8.492], [7.947, 9.788, 8.29], [6.274, 0.379, 10.175], [9.966, 0.631, 8.166], [1.471, 4.781, 6.303]]}}, "structure_relaxed_by_dft": {"cubic_cell_side_angstrom": 10.38, "positions_angstrom": {"B": [[10.175, 5.267, 10.339], [0.282, 4.608, 2.545], [1.317, 1.669, 8.199], [1.592, 1.667, 5.509], [8.63, 10.152, 6.061], [9.181, 3.191, 10.343], [9.533, 4.74, 4.778], [6.156, 0.251, 7.344], [0.213, 0.287, 10.283], [0.738, 1.972, 4.107], [4.685, 6.708, 5.232], [9.15, 0.858, 3.847], [1.75, 3.793, 6.895], [0.883, 0.319, 4.004], [6.784, 8.808, 6.654], [3.978, 5.346, 7.434], [4.038, 5.425, 3.406], [4.851, 4.917, 9.834], [10.01, 9.226, 1.962], [2.274, 7.531, 6.397], [9.75, 8.284, 3.637], [10.023, 6.392, 1.594], [7.109, 9.514, 4.252], [8.36, 4.609, 2.283], [2.719, 8.77, 1.828], [3.287, 3.055, 8.757], [4.581, 7.742, 7.15], [0.499, 9.158, 4.864], [2.295, 1.564, 3.825], [2.395, 7.522, 3.699], [8.79, 7.974, 5.074], [2.986, 0.554, 10.023], [1.727, 6.546, 0.992], [5.092, 7.629, 3.554], [4.356, 10.143, 0.432], [5.734, 5.102, 2.02], [2.163, 9.828, 4.847], [0.013, 8.502, 7.334], [9.584, 3.095, 5.183]], "C": [[3.787, 6.745, 3.827], [7.988, 0.393, 4.717], [9.905, 2.647, 6.594], [1.74, 7.639, 2.254], [7.616, 10.114, 7.218], [5.119, 8.922, 2.7], [9.083, 2.811, 7.73], [3.88, 3.699, 10.041], [5.345, 9.873, 8.488], [3.726, 6.7, 6.538], [5.717, 9.959, 9.992], [1.689, 10.215, 0.094], [2.76, 1.547, 8.782], [5.58, 8.628, 7.613], [0.088, 7.726, 2.277], [9.879, 9.221, 6.048], [5.383, 5.779, 0.666], [10.082, 9.927, 3.343], [7.057, 8.263, 5.197], [8.652, 4.623, 0.009], [4.069, 9.324, 1.728], [5.237, 5.291, 8.366], [2.858, 0.757, 5.228], [7.011, 5.206, 2.893], [4.59, 4.221, 2.769], [0.02, 1.231, 9.035], [9.612, 2.546, 1.294], [2.125, 7.006, 9.932], [7.723, 3.415, 7.594], [8.668, 5.746, 1.129], [9.464, 9.827, 0.627], [4.148, 0.924, 5.748], [1.937, 8.282, 4.97], [8.174, 5.501, 5.052], [5.223, 0.92, 6.338], [9.479, 2.395, 9.004], [1.277, 6.911, 8.842], [8.885, 6.581, 5.885], [3.195, 3.951, 7.4], [6.157, 7.083, 4.627], [9.625, 2.467, 3.762], [0.481, 5.146, 4.024], [7.094, 5.901, 4.063], [6.233, 9.689, 2.97], [0.998, 2.392, 6.818], [0.765, 5.311, 1.215], [0.027, 6.066, 9.007], [9.527, 3.45, 2.517], [1.299, 7.659, 7.552]], "H": [[7.242, 3.053, 6.678], [3.849, 3.797, 2.086], [4.424, 6.306, 0.863], [7.86, 6.449, 0.942], [4.282, 2.927, 0.334], [7.095, 3.102, 8.43], [8.012, 4.992, 9.59], [8.872, 1.74, 1.432], [0.213, 2.032, 1.285], [5.973, 6.093, 8.275], [3.835, 3.263, 6.798], [0.712, 6.207, 4.107], [3.146, 1.88, 3.052], [9.306, 9.009, 10.281], [4.278, 10.071, 8.401], [8.504, 10.347, 0.704], [7.749, 4.508, 7.568], [6.35, 0.238, 2.396], [9.937, 6.317, 6.096], [7.297, 1.216, 4.955], [7.575, 4.882, 5.726], [9.535, 6.702, 8.795], [2.976, 4.071, 0.189], [3.427, 1.271, 7.937], [1.328, 4.594, 4.46], [4.979, 3.468, 3.459], [2.977, 7.683, 9.81], [8.413, 6.666, 6.874], [6.069, 6.565, 0.338], [10.378, 5.345, 8.174], [9.67, 8.602, 8.3], [1.773, 9.732, 1.126], [6.321, 9.104, 10.327], [1.662, 9.372, 9.74], [5.677, 4.338, 8.036], [7.983, 9.785, 8.199], [6.361, 0.465, 10.146], [9.99, 0.505, 8.292], [1.098, 4.767, 6.67]]}}, "run_times": ["melt and quenches on learned NEPs in LAMMPS, and an anneal on PET-MAD-S 1.6, 6 runs (127 to 128 atoms): 6,416 to 11,173 s each on 4 vCPUs (AMD EPYC).", "r²SCAN+rVV10 relaxation in VASP, 6 runs (127 to 128 atoms): 542 to 2,592 s each on 16 vCPUs (AMD EPYC, Intel Xeon).", "r²SCAN response to a field in VASP, 3 runs (128 atoms): 1,281 to 3,494 s each on 16 vCPUs (AMD EPYC).", "r²SCAN+rVV10 force constants in VASP, 3 runs (128 atoms): 472 to 1,362 s each on 16 vCPUs (AMD EPYC).", "r²SCAN+rVV10 elastic constants in VASP, 6 runs (127 to 128 atoms): 1,069 to 1,548 s each on 16 vCPUs (AMD EPYC).", "HSE06 levels in VASP, 4 runs (128 atoms): 91 to 112 s each on 16 vCPUs (AMD EPYC).", "r²SCAN optical spectrum in VASP, 4 runs (128 atoms): 300 to 413 s each on 16 vCPUs (AMD EPYC, Intel Xeon).", "r²SCAN response to a field in VASP, with no result: 83 s on 16 vCPUs (AMD EPYC)."]}